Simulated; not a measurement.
{"formula": "KPuCl5", "space_group": "C2/c", "property": "refractive index and optical absorption", "method": {"name": "r²SCAN+rVV10 by independent particles, moved to HSE06's gap, without excitons, local fields, phonons or spin–orbit coupling", "program": "dft", "known_error": "We have no test on magnets, and in our tests on 54 other crystals with direct gaps over 1.2 eV, it missed the refractive index measured below the gap by 3% on average."}, "notes": ["Spin–orbit coupling, which is left out, splits a partly filled f shell, and may change the gap and this spectrum markedly.", "The onsets share the error of HSE06's gap. We have no test on such magnets, and in our tests on four magnetic dioxides of actinides HSE06 missed the measured gap by 0.3 eV on average.", "The remaining notes are on the crystal's structure and ground state.", "A partly filled 5f shell has several states in r²SCAN, and a calculation can end in one that is up to 0.1 eV per atom above the lowest, with another gap and another ranking of the magnetic orders.", "r²SCAN puts the filled 5f levels of plutonium too high and the empty ones too low, so the real gap may be much wider than r²SCAN's, as it was by 1.5 to 2 eV in our tests of three dioxides.", "r²SCAN+rVV10 can choose the wrong magnetic order, or give one to a crystal that really has none."], "caution": "Some of these results are doubtful; see the notes after them.", "structure": {"cell": {"a": 11.469, "b": 7.375, "c": 10.83, "beta": 114.19}, "sites": [["K", "4e", 0, 0.4902, 0.25], ["Pu", "4a", 0, 0, 0], ["Cl", "4e", 0, 0.0425, 0.25], ["Cl", "8f", 0.1093, 0.3094, 1.0267], ["Cl", "8f", 0.2086, 0.1679, 0.6249]], "relaxed_in": "r²SCAN+rVV10", "starting_structure": "a calculated one from the Alexandria database"}, "values": {"refractive_index_at_long_wavelengths": 1.79, "electronic_permittivity": 3.21, "refractive_index_at_589_nm": 1.85, "refractive_index_at_589_nm_by_polarisation": {"at 32° from a": 1.8, "at 56° from c": 1.87, "along b": 1.88}, "birefringence_at_long_wavelengths": 0.08, "birefringence_at_589_nm": 0.081, "abbe_number": null, "onset_of_direct_absorption_at_1_per_μm_eV": 2.7, "onset_above_band_gap_eV": 0.18, "onset_of_direct_absorption_at_10_per_μm_eV": 4.02, "direct_absorption_at_589_nm_per_μm": 0, "efficiency_of_an_ideal_solar_cell_0.5_μm_thick_by_direct_absorption_percent": 7.6}, "ground_state": {"method": "r²SCAN+rVV10", "program": "dft", "energy_above_hull_meV_per_atom": 57, "magnetic_order": "ferromagnetic", "kind_of_order_is_decided_in_this_method": false}, "notes_on_the_results": {"notes": ["Every transition is moved up by 1.56 eV, which makes the least direct gap 2.54 eV, as in HSE06. The band gap in HSE06 is 2.52 eV, and without phonons nothing is absorbed between the two.", "The transition across r²SCAN+rVV10's least direct gap, at Γ, is forbidden or nearly so: its Kane energy 2|p|²/m is under 0.01 eV. No transition at that point up to 3.0 eV higher has a mean Kane energy of 1 eV.", "Some polarisation reaches 1 per μm at 2.67 eV, and at 3.02 eV all of them do, a spread of 0.36 eV. The first polarisation lies along c and the last nearly perpendicular to the bc plane, 89° apart. In between, the strongest absorption falls back to 1.2 per μm, at 2.88 eV.", "Up to 10 eV, the mean ε₂, smoothed by 0.1 eV, has peaks of 0.78 at 4.1 eV, 2.0 at 5.8 eV, 2.8 at 7.1 eV and 2.4 at 8.9 eV.", "The mean index rises by 0.0702 from 656 to 486 nm, for an Abbe number of 12.1, which doesn't count, since the crystal absorbs at or near those wavelengths.", "Sunlight (AM1.5G) offers 6.0 mA/cm² above the band gap of 2.52 eV, of which a film 500 nm thick on a mirror, with no reflection at its front, absorbs 3.7. With only the radiative loss of a perfect absorber with that gap, a film's efficiency would be 7.6%. That is as uncertain as the absorption near the edge.", "The shift exceeds the gap that it corrects, so the strength of the absorption near the edge is uncertain. Where that absorption is strong, the index is uncertain too, even at long wavelengths. In a magnet one shift for all transitions is crude, and those within an ion's own shell, which colour many such crystals, are missing. With Pu, spin–orbit coupling could lower the edge by anything from almost nothing to about 1.2 eV, and no value from this spectrum is corrected for that. If p, d or f levels of Pu form a band edge, spin–orbit coupling mixes them, which can brighten a weak or forbidden transition, though not one that parity forbids, and can shrink the spread between polarisations. r²SCAN+rVV10 misplaces the f levels of Pu, so the transitions from or to them are unreliable.", "The remaining notes are on the crystal's structure and ground state.", "The crystal's relaxation moved far from the starting structure.", "The ground state's moments on plutonium are the spins alone, without the orbital moments that spin–orbit coupling brings. The real moments on plutonium, and their order, may be quite different, or they may vanish.", "The magnetic order is undecided, since the lowest states are too close to rank with confidence.", "The gap depends on the order: in r²SCAN+rVV10 and on the same k-points, another state, with opposed spins and no net moment, has a gap that is 0.12 eV wider."]}, "run_times": {"this_property": ["HSE06 single point with band energies, 2 runs (14 atoms, 18 k-points, bands at 4 k-points, spin-polarised): 5.2 to 12 min each on 16 vCPUs.", "PBEsol+U single point, 2 runs (14 atoms, 9 k-points, spin-polarised): 18 to 59 s each on 4 vCPUs (Intel Xeon).", "PBEsol+U search for the lowest filling of the orbitals (14 atoms, 9 k-points, spin-polarised, light settings): 1.9 min on 4 vCPUs (Intel Xeon).", "r²SCAN+rVV10 single point with independent-particle optics, 2 runs (14 atoms, 128 k-points, spin-polarised): 7.7 min (1 k-point for the optics, 47 empty bands) and 27 min (98 empty bands, k·p interpolation between the k-points) on 16 vCPUs (Intel Xeon).", "Together these used 14 vCPU-hours."]}}